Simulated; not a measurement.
{"formula": "LiSr2(CN2)I3", "space_group": "Fd-3m", "property": "spin–orbit splittings at the band edges", "method": {"name": "r²SCAN with spin–orbit coupling", "program": "dft", "known_error": "In our tests on 11 semiconductors with no atom heavier than tellurium, r²SCAN's split-off energies were typically 5% under the measured ones (in Carrier and Wei, arXiv:cond-mat/0403409), while its gaps are usually too narrow, and its spin splittings have had only one test against measurement (Sakano et al., arXiv:1205.3005)."}, "notes": ["The bands, and so the gap, were made self-consistent with spin–orbit coupling, with no atom moved.", "The crystal has an inversion, which with time reversal keeps every level twofold, so no band's spins are split.", "The remaining notes are on the crystal's structure and ground state.", "The gap in r²SCAN is typically 20 to 30% too narrow, by our tests.", "With spin–orbit coupling a gap in r²SCAN is usually too narrow, so it needn't be nearer the real one than the gap without."], "caution": "The crystal's structure or ground state is in some doubt; see the notes after the results.", "structure": {"origin_choice": 2, "cell": {"a": 15.328}, "sites": [["Li", "16c", 0, 0, 0], ["Sr", "32e", 0.283, 0.283, 0.283], ["C", "16d", 0.5, 0.5, 0.5], ["N", "32e", 0.4536, 0.4536, 0.4536], ["I", "48f", 0.3235, 0.125, 0.125]], "relaxed_in": "r²SCAN", "starting_structure": "a measured one from the Crystallography Open Database"}, "values": {"r²SCAN_gap_without_the_coupling_eV": 4.7, "r²SCAN_gap_with_the_coupling_eV": 4.48, "valence_top_at": "Γ", "conduction_bottom_at": "Γ", "valence_spin_splitting_meV": 0, "valence_spin_splitting_coefficient_α_eV_Å": 0, "conduction_spin_splitting_meV": 0, "conduction_spin_splitting_coefficient_α_eV_Å": 0}, "ground_state": {"method": "r²SCAN", "program": "dft", "energy_above_hull_meV_per_atom": 0, "magnetic_order": "none"}, "notes_on_the_results": {"notes": ["Without the coupling, neither edge is a threefold level that lies clear of the other bands, so no split-off energy is given.", "The remaining notes are on the crystal's structure and ground state.", "The ground state's band edges weren't searched for again with spin–orbit coupling, so its gap with that may be too wide."]}, "run_times": {"this_property": ["r²SCAN+SOC single point with band energies (36 atoms, 16 k-points, with a search for the band edges over many further k-points): 38 s on 16 vCPUs (AMD EPYC)."]}}